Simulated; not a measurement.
{"formula": "Rb7NaZn2O6", "space_group": "P-1", "property": "effective masses", "method": {"name": "r²SCAN without spin–orbit coupling or phonons, as the bare bands' conductivity masses, averaged over each edge's carriers at 300 K", "program": "The DFT code and BoltzTraP2 26.3.1", "known_error": "We have no test on bands as narrow as its holes', whose masses depend strongly on the functional, and whose real carriers often hop as small polarons, while in our tests the electrons' masses of 12 semiconductors were 8% off HSE06's."}, "notes": ["A carrier's mass is the harmonic mean over directions.", "The distance to the next band is the least at one k-point, among the states within 0.1 eV of the edge.", "A density-of-states mass gives the effective density of states at 300 K, and can lie under the conductivity mass where a band isn't parabolic.", "Values are capped at 50 mₑ. A heavier mass is only rough, and the interpolation's noise can make it far too light.", "Coordinates of k are in the reciprocal axes of the conventional cell.", "The remaining notes are on the crystal's structure and ground state.", "The gap of an oxide of Zn, Cd, In or tetravalent Sn in r²SCAN is often half the real one."], "values": {"electron_mass_mₑ": 0.4, "electron_masses_by_direction_mₑ": {"at 11° from [101]": 0.38, "at 21° from [110]": 0.39, "at 23° from [1−1−1]": 0.44}, "electron_density_of_states_mass_mₑ": 0.39, "effective_density_of_conduction_states_at_300_K_per_cm3": 6.2e+18, "conduction_bottom_at": "Γ", "distance_to_the_next_conduction_band_eV": 1.42, "hole_mass_mₑ": 27, "hole_masses_by_direction_mₑ": {"at 5° from c": 15, "at 8° from the normal to the bc plane": 34, "at 13° from b": "over 50"}, "hole_density_of_states_mass_mₑ": 20, "effective_density_of_valence_states_at_300_K_per_cm3": 2.3e+21, "valence_top_at": "zone-boundary point k = (0, 0, 0.5)", "distance_to_the_next_valence_band_eV": 0.0}, "structure": {"cell": {"a": 7.088, "b": 9.402, "c": 11.204, "alpha": 105.83, "beta": 91.97, "gamma": 108.87}, "sites": [["Rb", "2i", 0.0137, 0.3774, 0.3149], ["Rb", "2i", 0.0264, 0.0173, 0.3162], ["Rb", "2i", 0.0634, 0.8391, 0.022], ["Rb", "2i", 0.2854, 0.563, 0.0896], ["Rb", "2i", 0.4517, 0.1651, 0.5972], ["Rb", "2i", 0.4653, 0.9839, 0.8141], ["Rb", "2i", 0.473, 0.6346, 0.6313], ["Na", "2i", 0.1966, 0.3869, 0.7834], ["Zn", "2i", 0.0814, 0.7533, 0.438], ["Zn", "2i", 0.4115, 0.2528, 0.0584], ["O", "2i", 0.1537, 0.7461, 0.2748], ["O", "2i", 0.1986, 0.3272, 0.5531], ["O", "2i", 0.2224, 0.1778, 0.162], ["O", "2i", 0.2715, 0.8364, 0.5831], ["O", "2i", 0.3099, 0.6723, 0.8786], ["O", "2i", 0.3189, 0.2479, 0.8946]], "relaxed_in": "r²SCAN", "starting_structure": "a calculated one from the Materials Project"}, "ground_state": {"method": "r²SCAN", "program": "dft", "energy_above_hull_meV_per_atom": 1, "magnetic_order": "none"}, "notes_on_the_results": {"notes": ["Holes, whose edge lies at the zone-boundary point k = (0, 0, 0.5): 15.3 mₑ at 5° from c, 34.1 at 8° from the normal to the bc plane and 58 at 13° from b, with a harmonic mean of 26.8. Their density-of-states mass, with all bands and valleys, is 20.1 mₑ. At the edge's own wavevector, the next band lies 0.08 eV lower. Among the states within 0.1 eV of the edge, that vertical distance falls to zero."]}, "run_times": {"this_property": ["r²SCAN single point with band energies, 5 runs (32 atoms, 18 k-points): from 24 s (bands at 50 k-points) to 67 s (bands at 320 k-points) on 16 vCPUs (AMD EPYC), summing to 4.3 min.", "BoltzTraP2, band interpolation and Boltzmann transport (32 atoms, 12 bands, 416 irreducible k-points): 7 s on 4 vCPUs (AMD EPYC).", "Together these used 69 vCPU-minutes."]}}